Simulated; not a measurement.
{"formula": "PuFeAl", "space_group": "C2/m", "property": "Bader charges", "method": {"name": "r²SCAN, with Bader's analysis of the density", "program": "our DFT code", "known_error": "In our tests on over 100 crystals, our DFT code's and VASP's mean charges of an element differed by 0.01 e in the median, and by about 0.3 e at most, in perchlorates, where our DFT code's match a calculation with all the electrons."}, "notes": ["A Bader charge is not an oxidation state: in a salt it's usually smaller, and in an alloy it also counts how the atoms share the space.", "Our own script averages the atoms' charges, and gives any maximum of the density on a bond between two like atoms of a non-metal or metalloid to those atoms.", "Electrons between the atoms, as in an electride, count as an atom's unless the density has a maximum there.", "The values leave out spin–orbit coupling.", "The remaining notes are on the crystal's structure and ground state.", "r²SCAN puts the magnetic metals Cr, Fe and Co too low in energy beside many of their compounds, so one that has been made can seem unstable, most of all where that element is among its competing phases.", "A partly filled 5f shell has several states in r²SCAN, and a calculation can end in one that is up to 0.1 eV per atom above the lowest, with another gap and another ranking of the magnetic orders. In our tests, r²SCAN's volumes for metals with moments on plutonium ran from 6% too small to 10% too large.", "The ground state's moments on plutonium are the spins alone, without the orbital moments that spin–orbit coupling brings. The real moments on plutonium, and their order, may be quite different, and in many such metals they vanish.", "DFT can miss strong correlation in the 5f bands of plutonium, so the real states at the Fermi level may be quite different.", "r²SCAN can give a metal moments that are too large, or that the real one lacks, and can choose the wrong order."], "structure": {"cell": {"a": 11.047, "b": 4.407, "c": 4.695, "beta": 104.5}, "sites": [["Pu", "4i", 0.1292, 0, 0.3247], ["Fe", "4i", 0.1946, 0, 0.8755], ["Al", "4i", 0.4199, 0, 0.2045]], "relaxed_in": "r²SCAN", "starting_structure": "a calculated one from the Open Quantum Materials Database"}, "values": {"mean_charges_e": {"Pu": 0.78, "Fe": -1.21, "Al": 0.43}, "mean_basin_volumes_Å3": {"Pu": 22.0, "Fe": 18.1, "Al": 15.2}}, "ground_state": {"method": "r²SCAN", "program": "our DFT code", "energy_above_hull_meV_per_atom": 52, "magnetic_order": "ferrimagnetic"}, "run_times": {"this_property": ["Our DFT code, r²SCAN single point with Bader charges (6 atoms, 864 k-points, spin-polarised): 6.7 min on 4 vCPUs (Intel Xeon Platinum 8275CL)."]}}